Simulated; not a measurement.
{"step": "AlH3Cl* → AlH2Cl* + H*", "face": "CoAl(110)", "about": "Part of a network of reactions for the thermal atomic layer deposition of CoAl on itself. The slab was cut from the crystal at rev-vdW-DF2's lattice (a = 2.839 Å), and is 6.2 Å thick, with its lowest 50% of atoms held and Al and Co outermost. It's the face that NiAl and RhAl have lowest in rev-vdW-DF2, and its surface energy is 5% above that of CoAl's own lowest, (210), at the middle of the film's range of chemical potentials. In rev-vdW-DF2's tests of this slab with Cl, CO and an adatom, a finer k-mesh than the energies' moved an energy of adsorption by up to 0.02 eV (0.8%), a wider cell (where the site was the same) by 0.006 eV (0.3%), and more held layers by 0.04 eV (1.9%), where the percentages are of those energies' mean size. The clean slab has no moment in rev-vdW-DF2, but r²SCAN+rVV10 has a magnetic state that is 41 meV an atom lower, which isn't used.", "method": "Plane-wave PAW DFT in our DFT code. rev-vdW-DF2 made the structures and vibrations, from starts that learned potentials proposed, and r²SCAN+rVV10, optB88-vdW and RPBE are single points on those structures. optB88-vdW is close kin to rev-vdW-DF2, so their agreement shows little, and RPBE has no dispersion, so it binds large fragments too weakly. A star marks what is adsorbed. Each fragment is alone in its cell on a clean face, where a film that grows is crowded and rough. Energies are electronic, with no zero-point energy unless they say so. The slab is Al32Co32, with its lowest 32 atoms held, in a cell of 0.91 nm² by 22.5 Å, with a dipole correction. Its k-mesh is 2×2 shifted for structures and 3×3 shifted for energies, which are extrapolated from a Gaussian smearing of 0.2 eV. Each energy had a search for lower electronic states. rev-vdW-DF2's also tested for a magnet, and the other methods have spin only where it found one. Wavenumbers are with the slab held still, so by the reduced mass the stretch of a bond to one of its atoms is too low, by up to about half where that atom is much the lighter. Reactants and products are each at their lowest found, and apart, from runs that aren't among those timed here. Atoms count as bonded within 1.22 times the sum of their covalent radii plus 0.1 Å, and hollows of different stacking aren't told apart.", "search": "The learned potential PET-MAD began 18 scans and 40 guesses with the bonds half made, and refined the lowest, which it also tried at 24 other places. Another learned potential climbed from 32 copies of the lowest tops. DFT tried 2 of the lowest paths, and a lower one may exist. Moves between sites and conformers are taken to be faster than the step. One calculator jumped between all these structures, which is the likely cause of any warning on its trajectory's energy.", "known_errors": ["Against 15 barriers of small molecules on Ru, Rh, Ir and NiAl, derived from measurements (three are those of functionals that match molecular beams, one of them RPBE), the mean absolute error was 0.41 eV (46% of the mean size) in rev-vdW-DF2, 0.50 (55%) in r²SCAN+rVV10, 0.35 (39%) in optB88-vdW and 0.16 (18%) in RPBE. On average rev-vdW-DF2 put the 7 from the gas 0.56 eV (77%) too low, the 5 splittings on the surface 0.29 eV (31%) too low and the 3 recombinations 0.28 eV (22%) too high. In rev-vdW-DF2, 29 differences between them of over 0.2 eV (0.87 on average) were 58% off, and 86% had the right sign. So rev-vdW-DF2 missed our pass mark (0.2 eV and 25%, with differences under 50% off and 85% right in sign). RPBE met it. Trends between faces are barely tested. No measured case had a halogen, a precursor or a large ligand, or was on Mo or a silicide.", "In all 26 whole reactions that were checked against tabulated enthalpies (of metal halides, carbonyls and RuO₄), all four methods put the way from the gaseous precursor to the film too far uphill, by a mean 1.6 to 1.9 eV a molecule (47% to 57% of the mean size). Their spread doesn't show this error, and how it's shared among the steps is unknown.", "A random 162 steps were searched again on PET-MAD alone, about three times as hard and from another seed. In rev-vdW-DF2 its top was over 0.1 eV lower (about 14% of a typical barrier) in 24, and that much higher in 11. Only 10 of the lower ones were converged saddles that lead to the products, and those were at most 0.5 eV lower.", "As a test of the program alone, VASP made r²SCAN+rVV10 single points on the same structures for 1099 steps of smaller fragments without spin. Its barriers differed from our DFT code's by a mean 0.004 eV (0.6% of their mean size), and by at most 0.03."], "outcome": "The top is a saddle that was converged on DFT's forces, with a negative curvature along its mode. DFT relaxations from its two sides gave the structures before and after it. Those could stop at 0.05 eV/Å, so either may be a shelf and no true minimum.", "top_above_the_reactants_eV": {"rev-vdW-DF2": 0.03, "r²SCAN+rVV10": 0.04, "optB88-vdW": 0.05, "RPBE": 0.04, "range": "0.02 eV, of values near zero (0.02 eV without RPBE)"}, "reaction_energy_eV": {"rev-vdW-DF2": -0.84, "r²SCAN+rVV10": -1.0, "optB88-vdW": -0.73, "RPBE": -0.93, "range": "0.27 eV, 31% of their mean size (0.27 eV without RPBE)", "signs": "agree"}, "rates": {"about": "By transition-state theory, at kT/h over the highest in free energy of the top and the two sides, with no tunnelling, diffusion or count of equivalent paths. Where two fragments meet, a constant is per site, and is to be multiplied by both coverages. The adsorbate's atoms vibrate harmonically on a rigid slab, with imaginary modes and those under 50 cm⁻¹ raised to that, which understates the entropy of what is loosely bound.", "°C": [200, 300, 400], "forward": {"rev-vdW-DF2_zero_point_change_to_the_top_eV": -0.05, "rev-vdW-DF2_prefactor_over_the_top_at_300_°C_per_s": "9.9e+12", "log10_rate_constant_per_s": {"rev-vdW-DF2": [13.0, 13.1, 13.1], "r²SCAN+rVV10": [13.0, 13.0, 13.1], "optB88-vdW": [13.0, 13.0, 13.0], "RPBE": [13.0, 13.1, 13.1], "range": [0.0, 0.1, 0.1], "range_without_RPBE": [0.0, 0.1, 0.1]}}, "backward": {"rev-vdW-DF2_zero_point_change_to_the_top_eV": 0.0, "rev-vdW-DF2_prefactor_over_the_top_at_300_°C_per_s": "2.9e+12", "log10_rate_constant_per_s": {"rev-vdW-DF2": [3.0, 4.7, 5.9], "r²SCAN+rVV10": [1.3, 3.2, 4.6], "optB88-vdW": [4.1, 5.6, 6.6], "RPBE": [2.0, 3.9, 5.2], "range": [2.8, 2.4, 2.0], "range_without_RPBE": [2.8, 2.4, 2.0]}}}, "in_rev-vdW-DF2": {"apart": {"AlH3Cl*": "Al to 2 Al and 2 Co; Cl to 1 Al; H to 1 Co (×2)", "AlH2Cl*": "Al to 2 Al and 2 Co; H to 1 Co (×2)", "H*": "H to 2 Co"}, "along_the_path": {"before": {"eV_against_the_top_on_the_structures_mesh": -0.03, "parting_Al1–H3_Å": 1.96, "bonded": "Al to 2 Al and 2 Co; Cl to 1 Al; H to 1 Co (×2)"}, "top": {"eV_against_the_top_on_the_structures_mesh": 0.0, "parting_Al1–H3_Å": 2.36, "bonded": "Al to 2 Al and 2 Co; Cl to 1 Al; H to 1 Co (×2)"}, "after": {"eV_against_the_top_on_the_structures_mesh": -0.09, "parting_Al1–H3_Å": 2.94, "bonded": "Al to 2 Al and 2 Co; Cl to 1 Al; H to 2 Co; H to 1 Co"}}, "at_the_top": {"bonds_to_the_slab_Å": {"Al1–Co(s)": [2.44, 2.47], "Al1–Al(s)": [2.79, 2.87], "Cl2–Al(s)": [2.56], "H3–Co(s)": [1.54], "H4–Co(s)": [1.53]}, "own_bonds_Å": {"Al1–Cl2": 2.27, "Al1–H4": 1.95, "Al1–H5": 1.59}, "bader_charge_e": -0.21, "bader_charges_e": {"Al1": 2.03, "Cl2": -0.83, "H3": -0.32, "H4": -0.4, "H5": -0.69}, "work_function_eV": {"clean": 5.0, "with_it": 5.28}, "d_band_centre_of_the_bonded_atoms_when_clean_eV": -0.72, "largest_move_of_a_slab_atom_Å": 0.13, "wavenumbers_cm-1": "389i 75 82 145 158 282 309 315 362 486 553 734 1700 1752 1878", "structure_Å": "Al1 0.00 0.00 1.90; Cl2 -1.76 1.26 2.58; H3 1.07 1.96 1.14; H4 -1.12 -1.52 1.41; H5 0.82 -0.47 3.17; Al(s) -1.73 1.13 0.02; Al(s) 1.66 -1.26 -0.07; Co(s) 0.82 1.10 -0.12; Co(s) -0.83 -1.23 -0.08"}}, "run_times": ["a search for a fragment's poses with the learned potential PET-MAD (69 atoms): 280 s on 16 vCPUs (AMD EPYC).", "a search for a step's saddles with the learned potential PET-MAD (69 atoms): 376 s on 16 vCPUs (AMD EPYC).", "rev-vdW-DF2 search for a saddle and its ends in our DFT code, with the learned potential PET-MAD choosing the steps (69 atoms): 318 s on 16 vCPUs (AMD EPYC).", "rev-vdW-DF2 relaxation of a slab in our DFT code (64 atoms): 17 s on 16 vCPUs (AMD EPYC).", "rev-vdW-DF2 single point on a slab in our DFT code, with a search for lower electronic states, 3 runs (64 to 69 atoms): 11 to 389 s each on 16 vCPUs (AMD EPYC).", "r²SCAN+rVV10 single point on a slab in our DFT code, with a search for lower electronic states, 2 runs (64 to 69 atoms): 62 to 143 s each on 16 vCPUs (AMD EPYC).", "optB88-vdW single point on a slab in our DFT code, with a search for lower electronic states, 2 runs (64 to 69 atoms): 23 to 45 s each on 16 vCPUs (AMD EPYC).", "RPBE single point on a slab in our DFT code, with a search for lower electronic states, 2 runs (64 to 69 atoms): 15 to 33 s each on 16 vCPUs (AMD EPYC).", "searches for saddles and their ends with a learned potential, and not DFT (69 atoms): 25 s on one shared H100.", "rev-vdW-DF2 force constants of an adsorbate by finite differences in our DFT code (69 atoms): 308 s on 16 vCPUs (AMD EPYC)."]}